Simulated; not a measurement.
{"formula": "La3Ni8Sn", "space_group": "R3m", "property": "plasma frequency and Fermi velocity", "method": {"name": "r²SCAN", "program": "The DFT code and BoltzTraP2 26.3.1", "known_error": "In our tests on 28 metals, its plasma frequencies missed the measured ones by 13% in the median and were mostly too high, most of all in the magnets Fe and FeSn, at 1.7 and 2.6 times the measured."}, "notes": ["BoltzTraP2 interpolated the bands from 290 irreducible k-points. The sums over the Fermi surface are at 300 K, without spin–orbit coupling. The plasma frequency is Drude's, unscreened. All electrons are taken to have one mean free path λ, which isn't calculated. Correlations that make electrons heavier are left out.", "These are the figures of the magnetic order that is given, and can change much with that order."], "caution": "The crystal's structure or ground state is in some doubt; see the notes after the results.", "structure": {"cell": {"a": 5.106, "c": 25.087}, "sites": [["La", "3a", 0, 0, 0], ["La", "3a", 0, 0, 0.126], ["La", "3a", 0, 0, 0.5053], ["Ni", "3a", 0, 0, 0.3125], ["Ni", "3a", 0, 0, 0.8132], ["Ni", "9b", 0.1666, 0.8334, 0.8991], ["Ni", "9b", 0.1685, 0.8315, 0.3947], ["Sn", "3a", 0, 0, 0.6289]], "relaxed_in": "r²SCAN", "starting_structure": "a calculated one from the Alexandria database"}, "values": {"plasma_frequency_eV": 2.13, "rms_fermi_velocity_1e5_m_per_s": 1.95, "resistivity_times_mean_free_path_1e-16_ohm_m2": 22.4, "lowest_plasma_frequency_eV": 1.77, "highest_plasma_frequency_eV": 2.29, "resistivity_times_mean_free_path_along_best_axis_1e-16_ohm_m2": 19.8, "resistivity_times_mean_free_path_along_worst_axis_1e-16_ohm_m2": 30.5, "spin_polarisation_of_current_percent": 8}, "ground_state": {"method": "r²SCAN", "program": "dft", "energy_above_hull_meV_per_atom": 125, "magnetic_order": "ferromagnetic", "kind_of_order_is_decided_in_this_method": false}, "notes_on_the_results": {"notes": ["The plasma frequency is 2.29 eV in the ab plane and 1.77 along c, with a root mean square of 2.13.", "The resistivity times λ is 19.8 × 10⁻¹⁶ Ω m² in the ab plane and 30.5 along c, with a harmonic mean of 22.4.", "The mean plasma frequency is 1.57 eV for the majority spin and 1.44 eV for the minority spin, which add in squares. In these sums the two spins have 0.36 and 0.36 states per eV and atom, with root-mean-square velocities of 2.02 and 1.87 × 10⁵ m/s. With one relaxation time, the current's spin polarisation is 8%, in favour of the majority spin.", "The remaining notes are on the crystal's structure and ground state.", "The magnetic order is undecided, since the lowest states are too close to rank with confidence. DFT often gives a metal weak moments that the real one lacks, so this one's may not be real."]}, "run_times": {"this_property": ["r²SCAN single point with band energies, 5 runs (12 atoms, 512 k-points, spin-polarised): from 20 s (bands at 58 k-points) to 72 s (bands at 132 k-points) on 16 vCPUs, summing to 4.2 min.", "BoltzTraP2, band interpolation and Boltzmann transport, 3 runs (12 atoms, 16 bands): from 5 s (58 irreducible k-points) to 6 s (290 irreducible k-points) on 4 vCPUs, summing to 16 s.", "Together these used 69 vCPU-minutes."]}}